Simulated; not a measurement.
{"formula": "BaSr(CN2)Cl2", "space_group": "Cm", "property": "effective masses", "method": {"name": "r²SCAN without spin–orbit coupling or phonons, as the bare bands' conductivity masses, averaged over each edge's carriers at 300 K", "program": "The DFT code and BoltzTraP2 26.3.1", "known_error": "We have no test on bands as narrow as its holes', whose masses depend strongly on the functional, and whose real carriers often hop as small polarons, while in our tests the electrons' masses of 12 semiconductors were 8% off HSE06's."}, "notes": ["A carrier's mass is the harmonic mean over directions.", "The distance to the next band is the least at one k-point, among the states within 0.1 eV of the edge.", "Values are capped at 50 mₑ. A heavier mass is only rough, and the interpolation's noise can make it far too light.", "Coordinates of k are in the reciprocal axes of the conventional cell.", "The remaining notes are on the crystal's structure and ground state.", "The gap in r²SCAN is typically 20 to 30% too narrow, by our tests."], "structure": {"cell": {"a": 9.826, "b": 4.423, "c": 7.492, "beta": 97.55}, "sites": [["Ba", "2a", 0, 0, 0], ["Sr", "2a", 0.3603, 0, 0.5436], ["C", "2a", 0.6767, 0, 0.7575], ["N", "2a", 0.563, 0, 0.8094], ["N", "2a", 0.7905, 0, 0.7056], ["Cl", "2a", 0.0479, 0, 0.4316], ["Cl", "2a", 0.3123, 0, 0.1371]], "relaxed_in": "r²SCAN", "starting_structure": "a calculated one from the Open Quantum Materials Database"}, "values": {"electron_mass_mₑ": 0.51, "electron_masses_by_direction_mₑ": {"along b": 0.44, "along [101]": 0.52, "at 16° from [10−1]": 0.6}, "electron_density_of_states_mass_mₑ": 0.51, "effective_density_of_conduction_states_at_300_K_per_cm3": 9e+18, "conduction_bottom_at": "Γ", "distance_to_the_next_conduction_band_eV": 0.46, "hole_mass_mₑ": 5.9, "hole_masses_by_direction_mₑ": {"at 2° from a": 2.5, "along b": 11, "at 2° from the normal to the ab plane": "over 50"}, "hole_density_of_states_mass_mₑ": 10, "effective_density_of_valence_states_at_300_K_per_cm3": 7.9e+20, "valence_top_at": "zone-boundary point k = (1, 0, 0)", "distance_to_the_next_valence_band_eV": 0.0}, "ground_state": {"method": "r²SCAN", "program": "dft", "energy_above_hull_meV_per_atom": 8, "magnetic_order": "none"}, "notes_on_the_results": {"notes": ["Holes, whose edge lies at the zone-boundary point k = (1, 0, 0): 2.51 mₑ at 2° from a, 10.8 along b and 52 at 2° from the normal to the ab plane, with a harmonic mean of 5.89. Their density-of-states mass, with all bands and valleys, is 10.0 mₑ. At the edge's own wavevector, the next band lies 0.07 eV lower. Among the states within 0.1 eV of the edge, that vertical distance falls to zero."]}, "run_times": {"this_property": ["r²SCAN single point with band energies (7 atoms, 64 k-points, bands at 105 k-points): 14 s on 4 vCPUs (AMD EPYC).", "r²SCAN single point with band energies, 4 runs (7 atoms, 64 k-points): from 5 s (bands at 257 k-points) to 30 s (bands at 320 k-points) on 16 vCPUs, summing to 58 s.", "BoltzTraP2, band interpolation and Boltzmann transport (7 atoms, 3 bands, 626 irreducible k-points): 6 s on 4 vCPUs (AMD EPYC).", "Together these used 17 vCPU-minutes."]}}